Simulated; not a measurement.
{"formula": "Fe2Ni3Rh3", "space_group": "Pmmm", "property": "magnetic ground state among collinear orders", "method": {"name": "r²SCAN", "program": "dft", "known_error": "On metals of V to Ni other than oxides and halides in our tests, it told rightly whether a magnet has a net moment or is an antiferromagnet in 82 of 96, made strong magnets' net moments 14% too large on average, and gave moments to 13 of 22 that have no magnetic order. Its competing phases and elements may have used any of our builds. Put on one zero, their energies agreed within 0.13 meV per atom in nine of ten, but about one magnetic run in fifty ended in another state."}, "notes": ["The moments are spins alone, and a site's is that within a sphere whose radius is about 0.4 of its atom's shortest bond.", "A label such as Ni1 counts that element's sites, in the structure's order.", "Moments that are too large can reverse the polarisation's sign, as they do in iron.", "r²SCAN puts the magnetic metals Cr, Fe and Co too low in energy beside many of their compounds, so one that has been made can seem unstable, most of all where that element is among its competing phases.", "In our tests r²SCAN made most magnetic metals' net moments too large, a few by over half. A weak moment can be several times too large, and even a large one may not be real."], "caution": "Some of these results are doubtful; see the notes after them.", "structure": {"cell": {"a": 3.703, "b": 3.726, "c": 7.156}, "sites": [["Fe", "2q", 0, 0, 0.2448], ["Ni", "1e", 0, 0.5, 0], ["Ni", "2t", 0.5, 0.5, 0.2439], ["Rh", "1b", 0.5, 0, 0], ["Rh", "1d", 0.5, 0, 0.5], ["Rh", "1g", 0, 0.5, 0.5]], "relaxed_in": "r²SCAN", "starting_structure": "a calculated one from the Alexandria database"}, "values": {"magnetic_order": "ferromagnetic", "kind_of_order_is_decided_in_this_method": true, "net_moment_μB_per_formula_unit": 10.81, "magnetisation_T": 1.28, "site_moments_μB": {"Fe": 3.27, "Ni1": 0.9, "Ni2": 0.85, "Rh1": 0.8, "Rh2": 0.74, "Rh3": 0.7}, "spin_polarisation_at_fermi_level_percent": -32, "list_of_orders": [{"order": "parallel spins", "energy_meV_per_magnetic_atom": 0}, {"order": "spins opposed in none of the Fe–Fe pairs at 3.50 Å, all at 3.65 Å, none at 3.70 Å and none at 3.73 Å", "energy_meV_per_magnetic_atom": 36}, {"order": "spins opposed in all of the Fe–Fe pairs at 3.50 Å, none at 3.65 Å, none at 3.70 Å and none at 3.73 Å", "energy_meV_per_magnetic_atom": 69}, {"order": "spins opposed in none of the Fe–Fe pairs at 3.50 Å, none at 3.65 Å, all at 3.70 Å and all at 3.73 Å", "energy_meV_per_magnetic_atom": 95}]}, "ground_state": {"method": "r²SCAN", "program": "dft", "energy_above_hull_meV_per_atom": 20}, "notes_on_the_results": {"notes": ["By their coarse meshes of k-points, the list's energies can be several meV off.", "The polarisation is averaged over about 0.1 eV, and is negative since it favours the minority spin.", "This is the lowest state found from 18 collinear starts. The list's distances and energies, per Fe or Ni atom, are from rougher runs with fewer k-points, on the structure relaxed from parallel spins. With the two compared states relaxed and with the full k-points, the best other state of short period (spins opposed in none of the pairs at 3.50 Å, none at 3.65 Å, all at 3.70 Å and all at 3.73 Å) lies 89 meV per Fe or Ni atom higher. An order that turns over less often, as with two layers up and two down, or unevenly, as with one spin in four, lies closer to parallel spins, at +33 meV per Fe or Ni atom with the full k-points, but isn't counted as the best other state. At least one more order whose period is longer than the shortest in its direction lies closer too, and isn't counted either. The list leaves out further states, from +105 up.", "The ground state leaves out spin–orbit coupling, which is strong on Rh, and can change or remove the moments, and with them the order and any gap."]}}